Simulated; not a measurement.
{"film": "amorphous In–Ga–Zn oxide (In:Ga:Zn = 4:2:3)", "defect": "one added H", "method": "Plane-wave PAW DFT in VASP 6.6.1, with the potentials In_d, Ga_d_GW, Zn, O and H, at 450 eV, in a periodic amorphous cell of about 72 metal atoms, made self-consistent at the one k-point (¼, ¼, ¼). Each run begins with a rough one in PBEsol, which in a charged cell gives a BRMIX warning, as it starts from neutral atoms. Every run is a single point at a structure that r²SCAN relaxed in our DFT code, in a cell that a learned potential had quenched. A defect's structure is a minimum from a search about one site. It needn't be the lowest there, nor its charge the stable one. The cell has one defect for about 100 O, and a uniform background cancels any charge. Its O are matched to the perfect film's by the least movement, which also names any vacant site, and a distance from the defect is from the nearest of that site and its H. r²SCAN and LAK are meta-GGAs, and HSE06 is a screened hybrid. A quadrupole coupling, as NMR sees it, is C_Q = eQV_zz/h, where V_zz is the largest principal value in size of the electric field gradient at the nucleus, with the atoms at rest and no spin. η is that tensor's asymmetry, from 0 to 1, and near 1 the sign of C_Q means little. Q is 2.85783 for ²H, −25.58 for ¹⁷O, 772 for ¹¹⁵In, 107 for ⁷¹Ga and 122 for ⁶⁷Zn, in mb (Pyykkö, Mol. Phys. 116, 1328, 2018), the last good to 8%. The cores are frozen, so their polarisation is left out. The atoms described are any H, any hydroxyl's O, the nearest metal to any H on metal and, where electrons are trapped, the nearby metal or pair of metals whose spheres gain most s electrons in r²SCAN. Beside an H, those must also match the metals that hold the electrons in our DFT code. If that leaves no O or no metal, the most changed one is added, which is that within 4 Å whose 1s level the defect moves most, up or down. In, Ga and Zn count as bonded to O within 2.65, 2.35 and 2.5 Å, and to H within 2.45, 2.2 and 2.25, and H to O within 1.3.", "film's_making": "The film is modelled by 6 cubic, periodic and stoichiometric cells of 168 atoms, with no surface and no hydrogen of their own. A learned potential cooled each from a melt, at 10 K/ps from 1,900 to 700 K, at no pressure. 2 more of this film's cells were dropped for beginning to crystallise. r²SCAN relaxed the cells to zero pressure, though a cube keeps a shear stress of about 1 GPa, and aged them: it put a vacancy (neutral, and +2) or a proton at each O, or a hydride beside each metal atom, relaxed, undid that and relaxed again, and kept any form that was over 0.04 eV lower with no O–O or metal–metal bond. A wider search can still find lower ones. A sputtered or ALD film isn't made so, and its structure may differ.", "known_errors": "Against PySCF's r²SCAN with all electrons in 11 small molecules, the gradients at In, Ga and Zn were on average 10 to 12% too small with the usual potentials, and 2 to 4% with semicore ones, which free the next s and p shells. With either they were about 4% too small at O, and 3% too large at H. In four cells of amorphous InGaZnO₄, semicore potentials raised In's by 10%, Ga's by 9% and Zn's by 4%. No value here is corrected for that. In five defects' cells with the usual potentials, a cutoff of 600 eV or four k-points moved an element's in r²SCAN by under 1% on average. No larger cell was tried, and no second code has repeated a film.", "lab_check": "Against seven measured couplings of Zn, Ga and O in crystalline oxides and hydroxides, r²SCAN's median miss was 20%, which misses our bar of 15%, LAK's 20% and HSE06's 18%. r²SCAN's were 20 to 26% too small at three Ga, 43% at the one Zn, and up to 17% too large at three O. With semicore potentials, which we tried afterwards, its median miss was 18%. We found none at In or H, or in a film.", "series": "Quadrupole couplings: added H atoms in amorphous In–Ga–Zn oxide (In:Ga:Zn = 4:2:3)", "cell": {"name": "cell 4, site 132", "atoms_with_no_defect": "In32 Ga16 Zn24 O96", "side_Å": 12.96, "film's_density_g/cm³": 6.04}, "charge": "+1", "hydrogen_is": "a hydroxyl", "atoms_within_4_Å_of_the_defect_or_described_below,_by_their_numbers_in_this_cell,_xyz_in_Å": "H 168: 0.00 0.00 0.00; O 153: -0.30 0.71 -0.59; O 91: 0.33 -1.71 1.09; Zn 53: -0.78 2.10 0.79; In 9: 0.71 -2.22 -0.88; Zn 67: 1.09 0.92 -2.06; In 6: 1.17 -0.22 2.30; In 8: -2.51 -0.33 -0.70; O 79: -1.22 -1.78 -1.55; O 132: -0.60 0.99 2.44; O 145: 2.75 0.01 0.89; O 90: 1.58 -0.95 -2.35; O 92: -2.84 1.23 0.68; O 118: 1.39 2.84 0.73; O 147: -2.56 -1.56 1.29; In 24: -2.54 0.12 2.56; In 1: -1.21 -3.01 1.89; In 2: 3.23 1.96 0.37; O 164: 2.80 1.83 -1.85; O 128: -0.10 1.80 -3.38; O 102: -2.97 0.78 -2.45", "nuclei": [{"nucleus": "²H of atom 168", "is": "a hydroxyl's H", "neighbours_(and_how_many_O_each_metal_has)": "nearest O at 0.973 and 2.06 Å; its O has Zn at 2.02 Å (5 O), Zn at 2.03 Å (4 O), In at 2.45 Å (6 O)", "C_Q_MHz": {"r²SCAN": 0.273, "LAK": 0.273, "HSE06": 0.275}, "η": {"r²SCAN": 0.04, "LAK": 0.04, "HSE06": 0.04}}, {"nucleus": "¹⁷O of atom 153", "is": "a hydroxyl's O", "neighbours_(and_how_many_O_each_metal_has)": "Zn at 2.02 Å (5 O), Zn at 2.03 Å (4 O), In at 2.45 Å (6 O); H at 0.973 Å", "from_the_defect_Å": 0.97, "in_the_perfect_film": "Zn at 1.95 Å (4 O), Zn at 1.97 Å (5 O), In at 2.29 Å (6 O), In at 2.52 Å (5 O)", "moved_from_there_Å": 0.24, "in_the_perfect_film_in_r²SCAN": {"C_Q_MHz": 2.54, "η": 0.58}, "C_Q_MHz": {"r²SCAN": -6.28, "LAK": -6.68, "HSE06": -6.28}, "η": {"r²SCAN": 0.44, "LAK": 0.39, "HSE06": 0.45}}, {"nucleus": "¹¹⁵In of atom 9", "is": "the most changed metal within 4 Å", "neighbours": "O at 2.07, 2.08, 2.10 and 2.13 Å; nearest metal Ga at 3.12 Å", "from_the_defect_Å": 2.49, "in_the_perfect_film": "O at 2.06, 2.08, 2.12, 2.18 and 2.52 Å; nearest metal Zn at 3.08 Å", "moved_from_there_Å": 0.38, "in_the_perfect_film_in_r²SCAN": {"C_Q_MHz": -211, "η": 0.6}, "C_Q_MHz": {"r²SCAN": 183, "LAK": 181, "HSE06": 193}, "η": {"r²SCAN": 0.56, "LAK": 0.57, "HSE06": 0.58}}], "other_atoms_within_4_Å": {"columns": "the atom (and its neighbours), its distance from the defect in Å, C_Q in MHz in the perfect film in r²SCAN, the same here in r²SCAN, LAK and HSE06, and η here in r²SCAN", "rows": ["O 91 (In3) 2.06 5.24 5.39 4.95 5.70 0.51", "Zn 53 (5 O) 2.38 13.4 -19.3 -19.8 -20.1 0.36", "Zn 67 (4 O) 2.50 -14.1 16.5 16.9 16.8 0.26", "In 6 (5 O) 2.59 -232 -197 -196 -208 0.93", "In 8 (6 O) 2.63 -162 -137 -138 -144 0.66", "O 79 (In3) 2.66 5.25 6.05 5.65 6.31 0.22", "O 132 (In3Zn) 2.70 2.18 2.34 2.28 2.41 0.40", "O 145 (In2Ga) 2.89 4.90 5.01 4.68 5.26 0.13", "O 90 (In2Zn2) 2.98 -2.88 -2.96 -2.84 -3.12 0.58", "O 92 (In3Zn) 3.17 -3.55 -3.74 -3.46 -4.01 0.20", "O 118 (In2Zn2) 3.25 2.43 2.80 2.56 3.00 0.71", "O 147 (In3Zn) 3.27 2.61 2.72 2.51 2.89 0.55", "In 24 (6 O) 3.61 116 115 113 120 0.49", "In 1 (5 O) 3.75 -128 -176 -173 -186 0.90", "In 2 (5 O) 3.79 -103 -110 -110 -115 0.92", "O 164 (In2Zn2) 3.82 2.72 2.31 2.19 2.42 0.52", "O 128 (InGaZn2) 3.83 2.03 -2.13 -2.06 -2.17 0.94", "O 102 (In2Ga) 3.92 4.60 4.68 4.30 4.96 0.60"]}, "run_times": ["r²SCAN ground state, with core levels and field gradients, in VASP, 2 runs (168 to 169 atoms): 431 to 578 s each on 16 vCPUs (AMD EPYC).", "LAK ground state, with core levels and field gradients, in VASP (169 atoms): 950 s on 16 vCPUs (AMD EPYC).", "HSE06 ground state, with core levels and field gradients, in VASP (169 atoms): 4,514 s on 16 vCPUs (AMD EPYC)."]}